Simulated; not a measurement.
{"formula": "UBrCl4", "space_group": "P-1", "property": "band gap", "method": {"name": "HSE06, without phonons or spin–orbit coupling", "program": "dft", "known_error": "We have no test on such magnets, and in our tests on four magnetic dioxides of actinides HSE06 missed the measured gap by 0.3 eV on average."}, "notes": ["Spin–orbit coupling, which is left out, splits a partly filled f shell, and may change this gap markedly.", "Coordinates of k are in the reciprocal axes of the conventional cell.", "The remaining notes are on the crystal's structure and ground state.", "A partly filled 5f shell has several states in r²SCAN, and a calculation can end in one that is up to 0.1 eV per atom above the lowest, with another gap and another ranking of the magnetic orders. In our tests against measurement, r²SCAN bound uranium's fluorides and chlorides too strongly, by 0.06 to 0.24 eV per atom, and most at its highest valences.", "The ground state's moments on uranium are the spins alone, without the orbital moments that spin–orbit coupling brings. The real moments on uranium, and their order, may be quite different, or they may vanish.", "r²SCAN puts the filled 5f levels of uranium too high and the empty ones too low, so the real gap may be much wider than r²SCAN's, as it was by 1.5 to 2 eV in our tests of three dioxides.", "r²SCAN+rVV10 can choose the wrong magnetic order, or give one to a crystal that really has none."], "structure": {"cell": {"a": 6.287, "b": 7.045, "c": 9.849, "alpha": 107.64, "beta": 90.52, "gamma": 116.31}, "sites": [["U", "2i", 0.1101, 0.2178, 0.2134], ["Br", "2i", 0.0884, 0.8118, 0.5566], ["Cl", "2i", 0.1128, 0.5989, 0.8505], ["Cl", "2i", 0.2581, 0.1843, 0.9542], ["Cl", "2i", 0.315, 0.0046, 0.2505], ["Cl", "2i", 0.4684, 0.5838, 0.3339]], "relaxed_in": "r²SCAN+rVV10", "starting_structure": "a calculated one from the Open Quantum Materials Database"}, "values": {"band_gap_eV": 2.66, "gap_type": "direct", "valence_top_at": "zone-boundary point k = (0.5, 0, 0)", "conduction_bottom_at": "zone-boundary point k = (0.5, 0, 0)", "least_direct_gap_eV": 2.66, "band_gap_with_spin_orbit_eV": null}, "ground_state": {"method": "r²SCAN+rVV10", "program": "dft", "energy_above_hull_meV_per_atom": 3, "band_gap_eV": 1.36, "band_gap_with_spin_orbit_eV": 1.12, "magnetic_order": "antiferromagnetic"}, "notes_on_the_results": {"notes": ["The conduction bands are as low at the zone-boundary point k = (0.5, 0, −0.5), to within 0.01 eV.", "HSE06 with spin–orbit coupling isn't set up here for magnets. The change that the coupling makes in r²SCAN+rVV10 would leave a gap of 2.42 eV, but what it does to this partly filled shell there needn't hold in HSE06."]}, "run_times": {"this_property": ["HSE06 single point with band energies, 2 runs (12 atoms, 24 k-points, bands at 4 k-points, spin-polarised): 4.2 to 15 min each on 16 vCPUs (Intel Xeon).", "PBEsol+U single point, 2 runs (12 atoms, 8 k-points, spin-polarised): 26 to 32 s each on 4 vCPUs (Intel Xeon).", "PBEsol+U search for the lowest filling of the orbitals (12 atoms, 8 k-points, spin-polarised, light settings): 52 s on 4 vCPUs (Intel Xeon).", "Together these used 5.2 vCPU-hours."]}}